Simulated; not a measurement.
{"series": "Ions by the loss of OiPr from Y(OiPr)2X, in the gas", "what_changes": "the ligand X", "about": "These values are gathered from the members' own records, and the series may have further members that aren't given here. A pair of members is compared in the methods that have both. The methods disagree on it if two put it in opposite orders, each by more than any stated margin, and it's otherwise too close to tell if one is within that margin. Signs are counted likewise. A percentage is null where the mean size is within the margin. Agreement between methods doesn't show that they're right.", "quantities": [{"quantity": "the threshold at 0 K of dissociative attachment, with the electron on what is lost, in eV", "methods_and_checks": ["A threshold is the least energy that an electron has to bring for the parts at rest, with no barrier or resonance calculated, and a negative one means that the step gives out energy. Single points in PySCF, in a triple-zeta basis with diffuse functions (quadruple zeta for CCSD(T)), on ωB97X-D3(BJ) structures, with a shared spin–orbit shift and, unless the value is vertical, zero-point energy. A member may never have been made. Each ion has the lowest form that any start reached. Other isomers weren't searched for, and may lie lower. Thresholds of attachment aren't checked against measurements."], "members": [{"member": "e⁻ + YH(OiPr)2 → YH(OiPr) + OiPr⁻ (X = H)", "ωB97M-V": 3.31, "PBE0-D3(BJ)": 3.14, "r²SCAN-D4": 3.09, "B2GP-PLYP-D3(BJ)": 3.27}, {"member": "e⁻ + Y(NH2)(OiPr)2 → Y(NH2)(OiPr) + OiPr⁻ (X = NH2, amido)", "ωB97M-V": 3.22, "PBE0-D3(BJ)": 3.04, "r²SCAN-D4": 3.0, "B2GP-PLYP-D3(BJ)": 3.16}, {"member": "e⁻ + Y(OH)(OiPr)2 → Y(OH)(OiPr) + OiPr⁻ (X = OH, hydroxo)", "ωB97M-V": 3.14, "PBE0-D3(BJ)": 2.96, "r²SCAN-D4": 2.92, "B2GP-PLYP-D3(BJ)": 3.07}], "agreement": {"margin": 0.05, "all methods": {"on_each_member's_sign": {"agree": 3, "disagree": 0}, "on_each_pair's_order": {"agree": 3, "disagree": 0}}, "PBE0-D3(BJ) against ωB97M-V": {"on_each_member's_sign": {"agree": 3, "disagree": 0}, "on_each_pair's_order": {"agree": 3, "disagree": 0}, "mean_difference": -0.177, "mean_absolute_difference_as_percent_of_the_mean_size": 5.5, "mean_absolute_difference_in_changes_between_members_as_percent_of_their_mean_size": 5.9}, "r²SCAN-D4 against ωB97M-V": {"on_each_member's_sign": {"agree": 3, "disagree": 0}, "on_each_pair's_order": {"agree": 3, "disagree": 0}, "mean_difference": -0.22, "mean_absolute_difference_as_percent_of_the_mean_size": 6.8, "mean_absolute_difference_in_changes_between_members_as_percent_of_their_mean_size": 0.0}, "B2GP-PLYP-D3(BJ) against ωB97M-V": {"on_each_member's_sign": {"agree": 3, "disagree": 0}, "on_each_pair's_order": {"agree": 3, "disagree": 0}, "mean_difference": -0.0567, "mean_absolute_difference_as_percent_of_the_mean_size": 1.8, "mean_absolute_difference_in_changes_between_members_as_percent_of_their_mean_size": 17.6}}}, {"quantity": "the threshold at 0 K of dissociative ionisation, in eV", "methods_and_checks": ["A threshold is the least energy that an electron has to bring for the parts at rest, with no barrier or resonance calculated, and a negative one means that the step gives out energy. Single points in PySCF, in a triple-zeta basis with diffuse functions (quadruple zeta for CCSD(T)), on ωB97X-D3(BJ) structures, with a shared spin–orbit shift and, unless the value is vertical, zero-point energy. A member may never have been made. Each ion has the lowest form that any start reached. Other isomers weren't searched for, and may lie lower. The check that follows covers only the members that are marked as within it. On 16 measured thresholds of dissociative ionisation (of halomethanes, three hydrides and three carbonyls), ωB97M-V is off by a mean of 0.25 eV (2.1%), which passes the limit of 3% that was set beforehand, as do its trends."], "members": [{"member": "e⁻ + YH(OiPr)2 → YH(OiPr)⁺ + OiPr + 2 e⁻ (X = H)", "ωB97M-V": 10.63, "PBE0-D3(BJ)": 10.41, "r²SCAN-D4": 10.38, "B2GP-PLYP-D3(BJ)": 10.68}, {"member": "e⁻ + Y(NH2)(OiPr)2 → Y(NH2)(OiPr)⁺ + OiPr + 2 e⁻ (X = NH2, amido)", "ωB97M-V": 10.27, "PBE0-D3(BJ)": 10.04, "r²SCAN-D4": 9.99, "B2GP-PLYP-D3(BJ)": 10.33}, {"member": "e⁻ + Y(OH)(OiPr)2 → Y(OH)(OiPr)⁺ + OiPr + 2 e⁻ (X = OH, hydroxo)", "ωB97M-V": 10.28, "PBE0-D3(BJ)": 10.07, "r²SCAN-D4": 10.02, "B2GP-PLYP-D3(BJ)": 10.34}], "agreement": {"margin": 0.05, "all methods": {"on_each_member's_sign": {"agree": 3, "disagree": 0}, "on_each_pair's_order": {"agree": 2, "disagree": 0, "too_close_to_tell": 1}}, "PBE0-D3(BJ) against ωB97M-V": {"on_each_member's_sign": {"agree": 3, "disagree": 0}, "on_each_pair's_order": {"agree": 2, "disagree": 0, "too_close_to_tell": 1}, "mean_difference": -0.22, "mean_absolute_difference_as_percent_of_the_mean_size": 2.1, "mean_absolute_difference_in_changes_between_members_as_percent_of_their_mean_size": 5.6}, "r²SCAN-D4 against ωB97M-V": {"on_each_member's_sign": {"agree": 3, "disagree": 0}, "on_each_pair's_order": {"agree": 2, "disagree": 0, "too_close_to_tell": 1}, "mean_difference": -0.263, "mean_absolute_difference_as_percent_of_the_mean_size": 2.5, "mean_absolute_difference_in_changes_between_members_as_percent_of_their_mean_size": 8.3}, "B2GP-PLYP-D3(BJ) against ωB97M-V": {"on_each_member's_sign": {"agree": 3, "disagree": 0}, "on_each_pair's_order": {"agree": 2, "disagree": 0, "too_close_to_tell": 1}, "mean_difference": 0.0567, "mean_absolute_difference_as_percent_of_the_mean_size": 0.5, "mean_absolute_difference_in_changes_between_members_as_percent_of_their_mean_size": 2.8}}}, {"quantity": "the threshold at 0 K of dissociative attachment, with the electron on what remains, in eV", "methods_and_checks": ["A threshold is the least energy that an electron has to bring for the parts at rest, with no barrier or resonance calculated, and a negative one means that the step gives out energy. Single points in PySCF, in a triple-zeta basis with diffuse functions (quadruple zeta for CCSD(T)), on ωB97X-D3(BJ) structures, with a shared spin–orbit shift and, unless the value is vertical, zero-point energy. A member may never have been made. Each ion has the lowest form that any start reached. Other isomers weren't searched for, and may lie lower. Thresholds of attachment aren't checked against measurements."], "members": [{"member": "e⁻ + YH(OiPr)2 → YH(OiPr)⁻ + OiPr (X = H)", "ωB97M-V": 4.25, "PBE0-D3(BJ)": 4.06, "r²SCAN-D4": 4.12, "B2GP-PLYP-D3(BJ)": 4.29}, {"member": "e⁻ + Y(NH2)(OiPr)2 → Y(NH2)(OiPr)⁻ + OiPr (X = NH2, amido)", "ωB97M-V": 4.16, "PBE0-D3(BJ)": 3.98, "r²SCAN-D4": 4.06, "B2GP-PLYP-D3(BJ)": 4.18}, {"member": "e⁻ + Y(OH)(OiPr)2 → Y(OH)(OiPr)⁻ + OiPr (X = OH, hydroxo)", "ωB97M-V": 4.08, "PBE0-D3(BJ)": 3.91, "r²SCAN-D4": 3.99, "B2GP-PLYP-D3(BJ)": 4.1}], "agreement": {"margin": 0.05, "all methods": {"on_each_member's_sign": {"agree": 3, "disagree": 0}, "on_each_pair's_order": {"agree": 3, "disagree": 0}}, "PBE0-D3(BJ) against ωB97M-V": {"on_each_member's_sign": {"agree": 3, "disagree": 0}, "on_each_pair's_order": {"agree": 3, "disagree": 0}, "mean_difference": -0.18, "mean_absolute_difference_as_percent_of_the_mean_size": 4.3, "mean_absolute_difference_in_changes_between_members_as_percent_of_their_mean_size": 11.8}, "r²SCAN-D4 against ωB97M-V": {"on_each_member's_sign": {"agree": 3, "disagree": 0}, "on_each_pair's_order": {"agree": 3, "disagree": 0}, "mean_difference": -0.107, "mean_absolute_difference_as_percent_of_the_mean_size": 2.6, "mean_absolute_difference_in_changes_between_members_as_percent_of_their_mean_size": 23.5}, "B2GP-PLYP-D3(BJ) against ωB97M-V": {"on_each_member's_sign": {"agree": 3, "disagree": 0}, "on_each_pair's_order": {"agree": 3, "disagree": 0}, "mean_difference": 0.0267, "mean_absolute_difference_as_percent_of_the_mean_size": 0.6, "mean_absolute_difference_in_changes_between_members_as_percent_of_their_mean_size": 11.8}}}]}